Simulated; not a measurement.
{"formula": "CdSe", "space_group": "P6_3mc", "property": "optical phonons", "units": {"highest phonon at Γ with LO–TO splitting": "cm⁻¹", "TO phonon at Γ": "cm⁻¹", "LO phonon at Γ": "cm⁻¹", "highest phonon at Γ without LO–TO splitting": "cm⁻¹"}, "notes": ["The starting structure is a measured one from the Crystallography Open Database, with 4 atoms in the primitive cell.", "A method without structure_from relaxed the crystal itself. Its time sums all of its runs on this crystal, with any search of magnetic orders. A method with structure_from starts from that ground state, whose runs its time leaves out, and so does one with relaxed_again_from, which then relaxes the crystal by its own method. Runs on elements and free atoms, which many crystals share, are mostly left out too. Machines differ, so like runs' times can differ severalfold. K-points are counted before symmetry."], "caution": "Some of these results are doubtful; see the notes after them.", "calculated": {"learned potentials": [{"method": "PET-MAD, harmonic, on a structure that the potential relaxed and DFT didn't", "program": "the learned potential PET-MAD", "relaxed_again_from": "r²SCAN+rVV10", "calculation": "harmonic phonons in a learned potential", "values": {"highest phonon at Γ without LO–TO splitting": 184}, "vCPU_hours": 0.039, "longest_run": "phonopy, phonon spectrum and thermal properties from given force constants (4 atoms): 2 s on 4 vCPUs (AMD EPYC)"}, {"method": "PET-OMAD, harmonic, on a structure that the potential relaxed and DFT didn't", "program": "the learned potential PET-OMAD", "relaxed_again_from": "r²SCAN+rVV10", "calculation": "harmonic phonons in a learned potential", "values": {"highest phonon at Γ without LO–TO splitting": 184}, "vCPU_hours": 0.03, "longest_run": "phonopy, phonon spectrum and thermal properties from given force constants (4 atoms): 2 s on 4 vCPUs (AMD EPYC)"}, {"method": "PET-OMat, harmonic, on a structure that the potential relaxed and DFT didn't", "program": "the learned potential PET-OMat", "relaxed_again_from": "r²SCAN+rVV10", "calculation": "harmonic phonons in a learned potential", "values": {"highest phonon at Γ without LO–TO splitting": 174}, "vCPU_hours": 0.028, "longest_run": "phonopy, phonon spectrum and thermal properties from given force constants (4 atoms): 2 s on 4 vCPUs (AMD EPYC)"}], "the local density approximation": [{"method": "LDA", "program": "our DFT code", "structure_from": "LDA", "calculation": "the dielectric response", "qualified_as": {"TO phonon at Γ": "the highest polar mode's", "LO phonon at Γ": "the highest of several in any direction"}, "caution": "Some of these results are doubtful; see the notes after them.", "values": {"highest phonon at Γ with LO–TO splitting": 205, "TO phonon at Γ": 177, "LO phonon at Γ": 205}, "vCPU_hours": 0.22, "longest_run": "Our DFT code, LDA DFPT Γ-point phonons, permittivity and Born charges with their ground state (4 atoms, 486 k-points, 3,240-point non-uniform k-mesh for the field's response in a reduced basis): 3.4 min on 4 vCPUs (Intel Xeon)", "notes_on_the_results": {"notes": ["In LDA, whose gaps are usually too narrow, the least direct gap is only 0.46 eV, so ε∞, which screens the LO–TO splitting, may be too large."]}}, {"method": "LDA", "program": "our DFT code", "structure_from": "LDA", "calculation": "lattice dynamics at Γ", "values": {"highest phonon at Γ without LO–TO splitting": 192}, "vCPU_hours": 0.9, "longest_run": "Our DFT code, LDA DFPT Γ-point phonons with their ground state (4 atoms, 1,764 k-points): 2.9 min on 16 vCPUs (Intel Xeon)"}], "GGAs": [{"method": "AM05", "program": "VASP 6.6.1", "structure_from": "AM05", "calculation": "lattice dynamics at Γ", "values": {"highest phonon at Γ without LO–TO splitting": 180}}, {"method": "BLYP", "program": "our DFT code", "structure_from": "BLYP", "calculation": "the dielectric response", "qualified_as": {"TO phonon at Γ": "the highest polar mode's", "LO phonon at Γ": "the highest of several in any direction"}, "caution": "Some of these results are doubtful; see the notes after them.", "values": {"highest phonon at Γ with LO–TO splitting": 178, "TO phonon at Γ": 145, "LO phonon at Γ": 178}, "vCPU_hours": 0.18, "longest_run": "Our DFT code, BLYP DFPT Γ-point phonons, permittivity and Born charges with their ground state (4 atoms, 405 k-points, 1,152-point non-uniform k-mesh for the field's response in a reduced basis): 2.6 min on 4 vCPUs (Intel Xeon)", "notes_on_the_results": {"notes": ["In BLYP, whose gaps are usually too narrow, the least direct gap is only 0.32 eV, so ε∞, which screens the LO–TO splitting, may be too large."]}}, {"method": "BLYP", "program": "our DFT code", "structure_from": "BLYP", "calculation": "lattice dynamics at Γ", "values": {"highest phonon at Γ without LO–TO splitting": 162}, "vCPU_hours": 0.3, "longest_run": "Our DFT code, BLYP DFPT Γ-point phonons with their ground state (4 atoms, 405 k-points): 1.7 min on 4 vCPUs (Intel Xeon)"}, {"method": "PBE", "program": "our DFT code", "structure_from": "PBE", "calculation": "the dielectric response", "qualified_as": {"TO phonon at Γ": "the highest polar mode's", "LO phonon at Γ": "the highest of several in any direction"}, "caution": "Some of these results are doubtful; see the notes after them.", "values": {"highest phonon at Γ with LO–TO splitting": 190, "TO phonon at Γ": 157, "LO phonon at Γ": 190}, "vCPU_hours": 0.22, "longest_run": "Our DFT code, PBE DFPT Γ-point phonons, permittivity and Born charges with their ground state (4 atoms, 486 k-points, 3,240-point non-uniform k-mesh for the field's response in a reduced basis): 3.2 min on 4 vCPUs (Intel Xeon)", "notes_on_the_results": {"notes": ["In PBE, whose gaps are usually too narrow, the least direct gap is only 0.54 eV, so ε∞, which screens the LO–TO splitting, may be too large."]}}, {"method": "PBE", "program": "our DFT code", "structure_from": "PBE", "calculation": "lattice dynamics at Γ", "values": {"highest phonon at Γ without LO–TO splitting": 173}, "vCPU_hours": 0.3, "longest_run": "Our DFT code, PBE DFPT Γ-point phonons with their ground state (4 atoms, 1,764 k-points): 55 s on 16 vCPUs (Intel Xeon)"}, {"method": "PBEsol", "program": "our DFT code", "structure_from": "PBEsol", "calculation": "the dielectric response", "qualified_as": {"TO phonon at Γ": "the highest polar mode's", "LO phonon at Γ": "the highest of several in any direction"}, "caution": "Some of these results are doubtful; see the notes after them.", "values": {"highest phonon at Γ with LO–TO splitting": 199, "TO phonon at Γ": 169, "LO phonon at Γ": 199}, "vCPU_hours": 0.28, "longest_run": "Our DFT code, PBEsol DFPT Γ-point phonons, permittivity and Born charges with their ground state (4 atoms, 486 k-points, 3,240-point non-uniform k-mesh for the field's response in a reduced basis): 4.1 min on 4 vCPUs (Intel Xeon)", "notes_on_the_results": {"notes": ["In PBEsol, whose gaps are usually too narrow, the least direct gap is only 0.54 eV, so ε∞, which screens the LO–TO splitting, may be too large."]}}, {"method": "PBEsol", "program": "our DFT code", "structure_from": "PBEsol", "calculation": "lattice dynamics at Γ", "values": {"highest phonon at Γ without LO–TO splitting": 184}, "vCPU_hours": 0.62, "longest_run": "Our DFT code, PBEsol DFPT Γ-point phonons with their ground state (4 atoms, 1,764 k-points): 2.1 min on 16 vCPUs (Intel Xeon)"}, {"method": "PBEsol, harmonic, on the crystal relaxed again in that", "program": "our DFT code", "relaxed_again_from": "r²SCAN+rVV10", "calculation": "harmonic phonons", "values": {"highest phonon at Γ without LO–TO splitting": 184, "highest phonon at Γ with LO–TO splitting": 199}, "vCPU_hours": 6.0, "longest_run": "Our DFT code, PBEsol single point (24 atoms, 108 k-points): 3.9 min on 16 vCPUs (Intel Xeon)"}, {"method": "revPBE", "program": "our DFT code", "structure_from": "revPBE", "calculation": "the dielectric response", "qualified_as": {"TO phonon at Γ": "the highest polar mode's", "LO phonon at Γ": "the highest of several in any direction"}, "caution": "Some of these results are doubtful; see the notes after them.", "values": {"highest phonon at Γ with LO–TO splitting": 185, "TO phonon at Γ": 149, "LO phonon at Γ": 185}, "vCPU_hours": 0.21, "longest_run": "Our DFT code, revPBE DFPT Γ-point phonons, permittivity and Born charges with their ground state (4 atoms, 405 k-points, 2,560-point non-uniform k-mesh for the field's response in a reduced basis): 3.1 min on 4 vCPUs (Intel Xeon)", "notes_on_the_results": {"notes": ["In revPBE, whose gaps are usually too narrow, the least direct gap is only 0.61 eV, so ε∞, which screens the LO–TO splitting, may be too large."]}}, {"method": "revPBE", "program": "our DFT code", "structure_from": "revPBE", "calculation": "lattice dynamics at Γ", "values": {"highest phonon at Γ without LO–TO splitting": 167}, "vCPU_hours": 0.39, "longest_run": "Our DFT code, revPBE DFPT Γ-point phonons with their ground state (4 atoms, 1,568 k-points): 78 s on 16 vCPUs (Intel Xeon)"}, {"method": "RPBE", "program": "our DFT code", "structure_from": "RPBE", "calculation": "the dielectric response", "qualified_as": {"TO phonon at Γ": "the highest polar mode's", "LO phonon at Γ": "the highest of several in any direction"}, "caution": "Some of these results are doubtful; see the notes after them.", "values": {"highest phonon at Γ with LO–TO splitting": 183, "TO phonon at Γ": 146, "LO phonon at Γ": 183}, "vCPU_hours": 0.21, "longest_run": "Our DFT code, RPBE DFPT Γ-point phonons, permittivity and Born charges with their ground state (4 atoms, 405 k-points, 1,568-point non-uniform k-mesh for the field's response in a reduced basis): 3.1 min on 4 vCPUs (Intel Xeon)", "notes_on_the_results": {"notes": ["In RPBE, whose gaps are usually too narrow, the least direct gap is only 0.62 eV, so ε∞, which screens the LO–TO splitting, may be too large."]}}, {"method": "RPBE", "program": "our DFT code", "structure_from": "RPBE", "calculation": "lattice dynamics at Γ", "values": {"highest phonon at Γ without LO–TO splitting": 164}, "vCPU_hours": 0.81, "longest_run": "Our DFT code, RPBE DFPT Γ-point phonons with their ground state (4 atoms, 1,352 k-points): 2.9 min on 16 vCPUs (Intel Xeon)"}], "GGAs with dispersion forces": [{"method": "BEEF-vdW", "program": "VASP 6.6.1", "structure_from": "BEEF-vdW", "calculation": "lattice dynamics at Γ", "values": {"highest phonon at Γ without LO–TO splitting": 170}}, {"method": "optB86b-vdW", "program": "VASP 6.6.1", "structure_from": "optB86b-vdW", "calculation": "lattice dynamics at Γ", "values": {"highest phonon at Γ without LO–TO splitting": 181}}, {"method": "optB88-vdW", "program": "VASP 6.6.1", "structure_from": "optB88-vdW", "calculation": "lattice dynamics at Γ", "values": {"highest phonon at Γ without LO–TO splitting": 178}}, {"method": "PBE+D3", "program": "our DFT code", "structure_from": "PBE+D3", "calculation": "the dielectric response", "qualified_as": {"TO phonon at Γ": "the highest polar mode's", "LO phonon at Γ": "the highest of several in any direction"}, "caution": "Some of these results are doubtful; see the notes after them.", "values": {"highest phonon at Γ with LO–TO splitting": 200, "TO phonon at Γ": 168, "LO phonon at Γ": 200}, "vCPU_hours": 0.21, "longest_run": "Our DFT code, PBE+D3 DFPT Γ-point phonons, permittivity and Born charges with their ground state (4 atoms, 486 k-points, 3,240-point non-uniform k-mesh for the field's response in a reduced basis): 3.2 min on 4 vCPUs (Intel Xeon)", "notes_on_the_results": {"notes": ["In PBE+D3, whose gaps are usually too narrow, the least direct gap is only 0.63 eV, so ε∞, which screens the LO–TO splitting, may be too large."]}}, {"method": "PBE+D3", "program": "our DFT code", "structure_from": "PBE+D3", "calculation": "lattice dynamics at Γ", "values": {"highest phonon at Γ without LO–TO splitting": 185}, "vCPU_hours": 0.28, "longest_run": "Our DFT code, PBE+D3 DFPT Γ-point phonons with their ground state (4 atoms, 1,764 k-points): 51 s on 16 vCPUs (Intel Xeon)"}, {"method": "rev-vdW-DF2", "program": "VASP 6.6.1", "structure_from": "rev-vdW-DF2", "calculation": "lattice dynamics at Γ", "values": {"highest phonon at Γ without LO–TO splitting": 179}}, {"method": "revPBE+D3", "program": "our DFT code", "structure_from": "revPBE+D3", "calculation": "the dielectric response", "qualified_as": {"TO phonon at Γ": "the highest polar mode's", "LO phonon at Γ": "the highest of several in any direction"}, "caution": "Some of these results are doubtful; see the notes after them.", "values": {"highest phonon at Γ with LO–TO splitting": 205, "TO phonon at Γ": 172, "LO phonon at Γ": 205}, "vCPU_hours": 0.24, "longest_run": "Our DFT code, revPBE+D3 DFPT Γ-point phonons, permittivity and Born charges with their ground state (4 atoms, 486 k-points, 3,240-point non-uniform k-mesh for the field's response in a reduced basis): 3.6 min on 4 vCPUs (Intel Xeon)", "notes_on_the_results": {"notes": ["In revPBE+D3, whose gaps are usually too narrow, the least direct gap is only 0.78 eV, so ε∞, which screens the LO–TO splitting, may be too large."]}}, {"method": "revPBE+D3", "program": "our DFT code", "structure_from": "revPBE+D3", "calculation": "lattice dynamics at Γ", "values": {"highest phonon at Γ without LO–TO splitting": 189}, "vCPU_hours": 0.68, "longest_run": "Our DFT code, revPBE+D3 DFPT Γ-point phonons with their ground state (4 atoms, 1,764 k-points): 2.3 min on 16 vCPUs (Intel Xeon)"}, {"method": "rVV10", "program": "VASP 6.6.1", "structure_from": "rVV10", "calculation": "lattice dynamics at Γ", "values": {"highest phonon at Γ without LO–TO splitting": 176}}, {"method": "vdW-DF-cx", "program": "VASP 6.6.1", "structure_from": "vdW-DF-cx", "calculation": "lattice dynamics at Γ", "values": {"highest phonon at Γ without LO–TO splitting": 184}}, {"method": "vdW-DF2", "program": "VASP 6.6.1", "structure_from": "vdW-DF2", "calculation": "lattice dynamics at Γ", "values": {"highest phonon at Γ without LO–TO splitting": 161}}, {"method": "vdW-DF3-opt2", "program": "VASP 6.6.1", "structure_from": "vdW-DF3-opt2", "calculation": "lattice dynamics at Γ", "values": {"highest phonon at Γ without LO–TO splitting": 181}}], "meta-GGAs": [{"method": "LAK", "program": "VASP 6.6.1", "structure_from": "LAK", "calculation": "lattice dynamics at Γ", "values": {"highest phonon at Γ without LO–TO splitting": 180}}, {"method": "MS2", "program": "VASP 6.6.1", "structure_from": "MS2", "calculation": "lattice dynamics at Γ", "values": {"highest phonon at Γ without LO–TO splitting": 183}}, {"method": "OFR2", "program": "VASP 6.6.1", "structure_from": "OFR2", "calculation": "lattice dynamics at Γ", "values": {"highest phonon at Γ without LO–TO splitting": 186}}, {"method": "revTPSS", "program": "VASP 6.6.1", "structure_from": "revTPSS", "calculation": "lattice dynamics at Γ", "values": {"highest phonon at Γ without LO–TO splitting": 178}}, {"method": "r²SCAN", "program": "our DFT code", "structure_from": "r²SCAN", "calculation": "the dielectric response", "qualified_as": {"TO phonon at Γ": "the highest polar mode's", "LO phonon at Γ": "the highest of several in any direction"}, "caution": "Some of these results are doubtful; see the notes after them.", "values": {"highest phonon at Γ with LO–TO splitting": 203, "TO phonon at Γ": 165, "LO phonon at Γ": 203}, "vCPU_hours": 0.3, "longest_run": "Our DFT code, r²SCAN DFPT Γ-point phonons, permittivity and Born charges with their ground state (4 atoms, 245 k-points, 1,568-point k-mesh for the field's response in a reduced basis): 4.6 min on 4 vCPUs (Intel Xeon)", "notes_on_the_results": {"notes": ["In r²SCAN, whose gaps are usually too narrow, the least direct gap is only 1.10 eV, so ε∞, which screens the LO–TO splitting, may be too large."]}}, {"method": "r²SCAN", "program": "our DFT code", "structure_from": "r²SCAN", "calculation": "lattice dynamics at Γ", "values": {"highest phonon at Γ without LO–TO splitting": 184}, "vCPU_hours": 0.42, "longest_run": "Our DFT code, r²SCAN DFPT Γ-point phonons with their ground state (4 atoms, 245 k-points): 80 s on 4 vCPUs (Intel Xeon)"}, {"method": "r²SCAN+D3", "program": "our DFT code", "structure_from": "r²SCAN+D3", "calculation": "the dielectric response", "qualified_as": {"TO phonon at Γ": "the highest polar mode's", "LO phonon at Γ": "the highest of several in any direction"}, "caution": "Some of these results are doubtful; see the notes after them.", "values": {"highest phonon at Γ with LO–TO splitting": 207, "TO phonon at Γ": 170, "LO phonon at Γ": 207}, "vCPU_hours": 0.41, "longest_run": "Our DFT code, r²SCAN+D3 DFPT Γ-point phonons, permittivity and Born charges with their ground state (4 atoms, 245 k-points, 1,568-point k-mesh for the field's response in a reduced basis): 6.2 min on 4 vCPUs (Intel Xeon)", "notes_on_the_results": {"notes": ["In r²SCAN+D3, whose gaps are usually too narrow, the least direct gap is only 1.14 eV, so ε∞, which screens the LO–TO splitting, may be too large."]}}, {"method": "r²SCAN+D3", "program": "our DFT code", "structure_from": "r²SCAN+D3", "calculation": "lattice dynamics at Γ", "values": {"highest phonon at Γ without LO–TO splitting": 189}, "vCPU_hours": 0.66, "longest_run": "Our DFT code, r²SCAN+D3 DFPT Γ-point phonons with their ground state (4 atoms, 245 k-points): 2.6 min on 4 vCPUs (Intel Xeon)"}, {"method": "r²SCAN+D4", "program": "our DFT code", "structure_from": "r²SCAN+D4", "calculation": "the dielectric response", "qualified_as": {"TO phonon at Γ": "the highest polar mode's", "LO phonon at Γ": "the highest of several in any direction"}, "caution": "Some of these results are doubtful; see the notes after them.", "values": {"highest phonon at Γ with LO–TO splitting": 206, "TO phonon at Γ": 168, "LO phonon at Γ": 206}, "vCPU_hours": 0.33, "longest_run": "Our DFT code, r²SCAN DFPT permittivity and Born charges with their ground state (4 atoms, 245 k-points, 1,568-point k-mesh for the field's response in a reduced basis): 4.3 min on 4 vCPUs (Intel Xeon)", "notes_on_the_results": {"notes": ["In r²SCAN, whose gaps are usually too narrow, the least direct gap is only 1.13 eV, so ε∞, which screens the LO–TO splitting, may be too large."]}}, {"method": "r²SCAN+D4", "program": "our DFT code", "structure_from": "r²SCAN+D4", "calculation": "lattice dynamics at Γ", "values": {"highest phonon at Γ without LO–TO splitting": 187}, "vCPU_hours": 0.41, "longest_run": "Our DFT code, r²SCAN+D4 finite-difference Γ-point phonons with their ground state (4 atoms, 1,008 k-points): 83 s on 16 vCPUs (Intel Xeon)"}, {"method": "r²SCAN+rVV10", "program": "our DFT code", "structure_from": "r²SCAN+rVV10", "calculation": "the dielectric response", "qualified_as": {"TO phonon at Γ": "the highest polar mode's", "LO phonon at Γ": "the highest of several in any direction"}, "caution": "Some of these results are doubtful; see the notes after them.", "values": {"highest phonon at Γ with LO–TO splitting": 207, "TO phonon at Γ": 169, "LO phonon at Γ": 207}, "vCPU_hours": 0.92, "longest_run": "Our DFT code, r²SCAN DFPT permittivity and Born charges with their ground state (4 atoms, 245 k-points, 1,568-point k-mesh for the field's response in a reduced basis): 3.5 min on 4 vCPUs (Intel Xeon)", "notes_on_the_results": {"notes": ["In r²SCAN, whose gaps are usually too narrow, the least direct gap is only 1.09 eV, so ε∞, which screens the LO–TO splitting, may be too large."]}}, {"method": "r²SCAN+rVV10", "program": "VASP 6.6.1", "structure_from": "r²SCAN+rVV10", "calculation": "the dielectric response", "qualified_as": {"TO phonon at Γ": "the highest polar mode's", "LO phonon at Γ": "the highest of several in any direction"}, "notes": ["VASP calculated the response to a field from finite fields, and the vibrations at Γ from displacements in r²SCAN+rVV10, for the crystal as our DFT code relaxed it."], "values": {"highest phonon at Γ with LO–TO splitting": 206, "TO phonon at Γ": 169, "LO phonon at Γ": 206}}, {"method": "r²SCAN+rVV10", "program": "our DFT code", "structure_from": "r²SCAN+rVV10", "calculation": "lattice dynamics at Γ", "values": {"highest phonon at Γ without LO–TO splitting": 188}, "vCPU_hours": 1.1, "longest_run": "Our DFT code, r²SCAN+rVV10 finite-difference Γ-point phonons with their ground state (4 atoms, 245 k-points): 2.6 min on 16 vCPUs (Intel Xeon)"}, {"method": "r²SCAN+rVV10, harmonic", "program": "our DFT code", "structure_from": "r²SCAN+rVV10", "calculation": "harmonic phonons", "values": {"highest phonon at Γ without LO–TO splitting": 188, "highest phonon at Γ with LO–TO splitting": 207}, "vCPU_hours": 10, "longest_run": "Our DFT code, r²SCAN+rVV10 single point (16 atoms, 96 k-points): 4.6 min on 16 vCPUs (Intel Xeon)"}, {"method": "r²SCAN-L", "program": "VASP 6.6.1", "structure_from": "r²SCAN-L", "calculation": "lattice dynamics at Γ", "values": {"highest phonon at Γ without LO–TO splitting": 180}}, {"method": "SCAN", "program": "VASP 6.6.1", "structure_from": "SCAN", "calculation": "lattice dynamics at Γ", "values": {"highest phonon at Γ without LO–TO splitting": 189}}], "hybrid functionals": [{"method": "B3LYP", "program": "our DFT code", "structure_from": "B3LYP", "calculation": "the dielectric response", "qualified_as": {"TO phonon at Γ": "the highest polar mode's", "LO phonon at Γ": "the highest of several in any direction"}, "values": {"highest phonon at Γ with LO–TO splitting": 196, "TO phonon at Γ": 154, "LO phonon at Γ": 196}, "vCPU_hours": 2.5, "longest_run": "Our DFT code, r²SCAN DFPT permittivity and Born charges with their ground state (4 atoms, 245 k-points, 1,568-point non-uniform k-mesh for the field's response in a reduced basis): 3.4 min on 4 vCPUs (AMD EPYC)"}, {"method": "B3LYP", "program": "our DFT code", "structure_from": "B3LYP", "calculation": "lattice dynamics at Γ", "values": {"highest phonon at Γ without LO–TO splitting": 174}, "vCPU_hours": 1.7, "longest_run": "Our DFT code, B3LYP DFPT Γ-point phonons with their ground state (4 atoms, 245 k-points): 3.3 min on 32 vCPUs (Intel Xeon)"}, {"method": "HSE06", "program": "our DFT code", "structure_from": "HSE06", "calculation": "the dielectric response", "qualified_as": {"TO phonon at Γ": "the highest polar mode's", "LO phonon at Γ": "the highest of several in any direction"}, "values": {"highest phonon at Γ with LO–TO splitting": 204, "TO phonon at Γ": 164, "LO phonon at Γ": 204}, "vCPU_hours": 4.0, "longest_run": "Our DFT code, HSE06 DFPT permittivity and Born charges with their ground state (4 atoms, 75 k-points, 600-point k-mesh for the field's response in a reduced basis, 18-point k-mesh for the exact exchange in that response): 7.5 min on 16 vCPUs (Intel Xeon)"}, {"method": "HSE06", "program": "our DFT code", "structure_from": "HSE06", "calculation": "lattice dynamics at Γ", "values": {"highest phonon at Γ without LO–TO splitting": 183}, "vCPU_hours": 1.9, "longest_run": "Our DFT code, HSE06 DFPT Γ-point phonons with their ground state (4 atoms, 245 k-points): 3.6 min on 32 vCPUs (Intel Xeon)"}, {"method": "HSE06+D3", "program": "our DFT code", "structure_from": "HSE06+D3", "calculation": "the dielectric response", "qualified_as": {"TO phonon at Γ": "the highest polar mode's", "LO phonon at Γ": "the highest of several in any direction"}, "notes": ["The force constants come from a coarser k-mesh than usual, and are corrected by the change that r²SCAN shows between the two."], "values": {"highest phonon at Γ with LO–TO splitting": 215, "TO phonon at Γ": 177, "LO phonon at Γ": 215}, "vCPU_hours": 4.1, "longest_run": "Our DFT code, HSE06+D3 DFPT Γ-point phonons with their ground state (4 atoms, 196 k-points): 5.0 min on 32 vCPUs (Intel Xeon)"}, {"method": "HSE06+D3", "program": "our DFT code", "structure_from": "HSE06+D3", "calculation": "lattice dynamics at Γ", "notes": ["The force constants come from a coarser k-mesh than usual, and are corrected by the change that r²SCAN shows between the two."], "values": {"highest phonon at Γ without LO–TO splitting": 197}, "vCPU_hours": 2.8, "longest_run": "Our DFT code, HSE06+D3 DFPT Γ-point phonons with their ground state (4 atoms, 196 k-points): 5.0 min on 32 vCPUs (Intel Xeon)"}, {"method": "HSEsol", "program": "our DFT code", "structure_from": "HSEsol", "calculation": "the dielectric response", "qualified_as": {"TO phonon at Γ": "the highest polar mode's", "LO phonon at Γ": "the highest of several in any direction"}, "values": {"highest phonon at Γ with LO–TO splitting": 210, "TO phonon at Γ": 173, "LO phonon at Γ": 210}, "vCPU_hours": 3.9, "longest_run": "Our DFT code, HSEsol DFPT permittivity and Born charges with their ground state (4 atoms, 100 k-points, 600-point non-uniform k-mesh for the field's response in a reduced basis, 18-point k-mesh for the exact exchange in that response): 8.0 min on 16 vCPUs (Intel Xeon)"}, {"method": "HSEsol", "program": "our DFT code", "structure_from": "HSEsol", "calculation": "lattice dynamics at Γ", "values": {"highest phonon at Γ without LO–TO splitting": 191}, "vCPU_hours": 1.7, "longest_run": "Our DFT code, HSEsol DFPT Γ-point phonons with their ground state (4 atoms, 245 k-points): 3.2 min on 32 vCPUs (Intel Xeon)"}, {"method": "PBE0", "program": "our DFT code", "structure_from": "PBE0", "calculation": "the dielectric response", "qualified_as": {"TO phonon at Γ": "the highest polar mode's", "LO phonon at Γ": "the highest of several in any direction"}, "values": {"highest phonon at Γ with LO–TO splitting": 205, "TO phonon at Γ": 165, "LO phonon at Γ": 205}, "vCPU_hours": 3.7, "longest_run": "Our DFT code, PBE0 DFPT Γ-point phonons with their ground state (4 atoms, 245 k-points): 5.6 min on 32 vCPUs (Intel Xeon)"}, {"method": "PBE0", "program": "our DFT code", "structure_from": "PBE0", "calculation": "lattice dynamics at Γ", "values": {"highest phonon at Γ without LO–TO splitting": 184}, "vCPU_hours": 3.0, "longest_run": "Our DFT code, PBE0 DFPT Γ-point phonons with their ground state (4 atoms, 245 k-points): 5.6 min on 32 vCPUs (Intel Xeon)"}, {"method": "r²SCAN0", "program": "our DFT code", "structure_from": "r²SCAN0", "calculation": "the dielectric response", "qualified_as": {"TO phonon at Γ": "the highest polar mode's", "LO phonon at Γ": "the highest of several in any direction"}, "values": {"highest phonon at Γ with LO–TO splitting": 211, "TO phonon at Γ": 169, "LO phonon at Γ": 211}, "vCPU_hours": 2.1, "longest_run": "Our DFT code, r²SCAN DFPT permittivity and Born charges with their ground state (4 atoms, 245 k-points, 1,568-point k-mesh for the field's response in a reduced basis, 5,808-point k-mesh for the sum of the electric susceptibility): 3.3 min on 4 vCPUs (AMD EPYC)"}, {"method": "r²SCAN0", "program": "our DFT code", "structure_from": "r²SCAN0", "calculation": "lattice dynamics at Γ", "values": {"highest phonon at Γ without LO–TO splitting": 190}, "vCPU_hours": 1.0, "longest_run": "Our DFT code, r²SCAN0 DFPT Γ-point phonons with their ground state (4 atoms, 245 k-points): 1.9 min on 32 vCPUs (AMD EPYC)"}, {"method": "r²SCANh", "program": "our DFT code", "structure_from": "r²SCANh", "calculation": "the dielectric response", "qualified_as": {"TO phonon at Γ": "the highest polar mode's", "LO phonon at Γ": "the highest of several in any direction"}, "values": {"highest phonon at Γ with LO–TO splitting": 206, "TO phonon at Γ": 166, "LO phonon at Γ": 206}, "vCPU_hours": 2.7, "longest_run": "Our DFT code, r²SCANh DFPT permittivity and Born charges with their ground state (4 atoms, 75 k-points): 4.0 min on 16 vCPUs (Intel Xeon)"}, {"method": "r²SCANh", "program": "our DFT code", "structure_from": "r²SCANh", "calculation": "lattice dynamics at Γ", "values": {"highest phonon at Γ without LO–TO splitting": 187}, "vCPU_hours": 1.9, "longest_run": "Our DFT code, r²SCANh DFPT Γ-point phonons with their ground state (4 atoms, 245 k-points): 3.5 min on 32 vCPUs (Intel Xeon)"}]}, "notes_on_the_results": {"notes_on_several_methods": [{"methods": ["LDA in our DFT code, on the structure from LDA", "BLYP in our DFT code, on the structure from BLYP", "PBE in our DFT code, on the structure from PBE", "PBEsol in our DFT code, on the structure from PBEsol", "revPBE in our DFT code, on the structure from revPBE", "RPBE in our DFT code, on the structure from RPBE", "PBE+D3 in our DFT code, on the structure from PBE+D3", "revPBE+D3 in our DFT code, on the structure from revPBE+D3", "r²SCAN in our DFT code, on the structure from r²SCAN", "r²SCAN+D3 in our DFT code, on the structure from r²SCAN+D3"], "note": "The k-mesh may be coarse for the vibrations. It wasn't refined further, since a small error in their forces would change the static permittivity by under 4%."}, {"methods": ["B3LYP in our DFT code, on the structure from B3LYP", "PBE0 in our DFT code, on the structure from PBE0", "r²SCAN0 in our DFT code, on the structure from r²SCAN0", "r²SCANh in our DFT code, on the structure from r²SCANh"], "note": "The field's k-mesh was a little too coarse. So the response is corrected by two thirds of the change that r²SCAN shows from that mesh to a converged one, since HSE06's electronic permittivity changed by about that share in our tests."}]}}